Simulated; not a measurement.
{"formula": "Fe3O2(PO4)2", "space_group": "P2_1/c", "property": "electric field gradients and quadrupole couplings", "method": {"name": "r²SCAN+U (U = 2.5 eV on Fe)", "program": "dft", "known_error": "In our tests on 74 crystals, none a known magnet or with a U, 83 quadrupole couplings lay typically 10% from the measured ones, but small ones can be far off, and in four salts with nearly degenerate d orbitals Fe's Mössbauer splittings were mostly 1.6 to 3 times too large."}, "notes": ["The gradients are for atoms at rest. Vzz is the tensor's principal value of largest size. A coupling is the size of eQVzz/h, for the isotope's tabulated quadrupole moment Q (Stone, IAEA, INDC(NDS)-0833, 2021). A site's number counts its element's sites in the structure's order.", "The remaining notes are on the crystal's structure and ground state.", "In our tests on oxides, the gap in r²SCAN with a U missed measured ones by 0.5 eV on average, and was about as often too wide as too narrow.", "r²SCAN+U can choose the wrong magnetic order, or give one to a crystal that really has none."], "caution": "Some of these results are doubtful; see the notes after them.", "structure": {"cell": {"a": 7.351, "b": 7.249, "c": 7.329, "beta": 118.24}, "sites": [["Fe", "2a", 0, 0, 0], ["Fe", "4e", 0.2583, 0.2226, 0.774], ["P", "4e", 0.2541, 0.633, 0.9935], ["O", "4e", 0.0715, 0.7285, 0.4069], ["O", "4e", 0.2124, 0.5093, 0.8054], ["O", "4e", 0.2004, 0.1468, -0.0044], ["O", "4e", 0.252, 0.5168, 0.1646], ["O", "4e", 0.4527, 0.7406, 0.0668]], "relaxed_in": "r²SCAN+U (U = 2.5 eV on Fe)", "starting_structure": "a calculated one from the Materials Project"}, "values": {"sites": {"Fe1": {"Vzz_1e21_V_per_m2": -5.3, "asymmetry": 0.5}, "Fe2": {"Vzz_1e21_V_per_m2": 2.44, "asymmetry": 0.33}, "P": {"Vzz_1e21_V_per_m2": 1.9, "asymmetry": 0.91}, "O1": {"Vzz_1e21_V_per_m2": 9.81, "asymmetry": 0.81, "Vzz_axis": "towards a neighbouring P", "isotope": "17O", "quadrupole_coupling_size_MHz": 6.07, "highest_NQR_line_MHz": 1.66}, "O2": {"Vzz_1e21_V_per_m2": 9.51, "asymmetry": 0.72, "Vzz_axis": "towards a neighbouring P", "isotope": "17O", "quadrupole_coupling_size_MHz": 5.89, "highest_NQR_line_MHz": 1.63}, "O3": {"Vzz_1e21_V_per_m2": 10.6, "asymmetry": 0.88, "isotope": "17O", "quadrupole_coupling_size_MHz": 6.57, "highest_NQR_line_MHz": 1.77}, "O4": {"Vzz_1e21_V_per_m2": 9.93, "asymmetry": 0.2, "Vzz_axis": "towards a neighbouring P", "isotope": "17O", "quadrupole_coupling_size_MHz": 6.15, "highest_NQR_line_MHz": 1.83}, "O5": {"Vzz_1e21_V_per_m2": 10.3, "asymmetry": 0.06, "Vzz_axis": "towards a neighbouring P", "isotope": "17O", "quadrupole_coupling_size_MHz": 6.39, "highest_NQR_line_MHz": 1.91}}}, "ground_state": {"method": "r²SCAN+U", "program": "dft", "energy_above_hull_meV_per_atom": 59, "magnetic_order": "antiferromagnetic"}, "notes_on_the_results": {"notes": ["By Löwdin's projections, O3's p orbital along the axis of Vzz holds 1.50 electrons, and the two across it 1.77 each on average; O4's p orbital along the axis of Vzz holds 1.57 electrons, and the two across it 1.79 each on average; O5's p orbital along the axis of Vzz holds 1.57 electrons, and the two across it 1.79 each on average. These counts move charge from anions to cations, so they compare only between sites with like neighbours, and to about 0.03 electron. In our tests such counts followed large changes of a gradient, but not always those of about 10%.", "The gradients are those of the magnetic state, whose order, uneven filling of the orbitals or slight distortion can give a site a gradient or an asymmetry that the structure's symmetry forbids. Where it makes a site's atoms differ, the largest is given. Vzz runs from −8.2 to +10.6 at O3 and from +1.85 to +2.44 at Fe2. An NQR line leaves out the hyperfine field of that order, which would split it.", "Where the asymmetry is near 1, Vzz's sign and axis say little.", "The remaining notes are on the crystal's structure and ground state.", "Learned potentials relaxed some other structures of this formula and put them higher, and DFT didn't calculate them, so one may still be lower.", "In its magnetic order, a distortion shifts atoms by up to 0.02 Å, which is averaged out in the structure that is given.", "The electrons with a U may settle in several states, and this is the lowest that a search found in this cell."]}, "run_times": {"this_property": ["r²SCAN+U single point with electric field gradients (30 atoms, 5×5×5 k-mesh, spin-polarised): 99 s on 16 vCPUs (AMD EPYC).", "r²SCAN+U single point (30 atoms, 5×5×5 k-mesh, spin-polarised): 2.3 min on 16 vCPUs (AMD EPYC).", "Together these used 64 vCPU-minutes."]}}